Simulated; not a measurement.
{"step": "H2O* + F* → HF* + OH*", "face": "tetragonal WSi₂(112)", "about": "Part of a network of reactions for the thermal atomic layer deposition of WSi2 on itself. The slab was cut from the crystal at rev-vdW-DF2's lattice (a = 3.226, c = 7.858 Å), and is 8.4 Å thick, with its lowest 57% of atoms held and Si outermost. In rev-vdW-DF2 it had the lowest surface energy of 19 endings of 9 low-index faces that aren't polar, each in its smallest cell, at chemical potentials midway between those of the film's equilibria with its two neighbouring solids. In rev-vdW-DF2's tests of this slab with Cl, CO and an adatom, a finer k-mesh than the energies' moved an energy of adsorption by up to 0.005 eV (0.3%), a wider cell (where the site was the same) by 0.04 eV (2.4%), and more held layers by 0.09 eV (5.5%), where the percentages are of those energies' mean size. Its outer atoms shift off their symmetric places, in patterns that lie within 0.02 eV a cell of one another. The film is taken to be this form of the crystal, though it may grow in another, or be amorphous.", "method": "Plane-wave PAW DFT in our DFT code. rev-vdW-DF2 made the structures and vibrations, from starts that learned potentials proposed, and r²SCAN+rVV10, optB88-vdW and RPBE are single points on those structures. optB88-vdW is close kin to rev-vdW-DF2, so their agreement shows little, and RPBE has no dispersion, so it binds large fragments too weakly. A star marks what is adsorbed. Each fragment is alone in its cell on a clean face, where a film that grows is crowded and rough. Energies are electronic, with no zero-point energy unless they say so. The slab is W24Si60, with its lowest 48 atoms held, in a cell of 1.24 nm² by 25 Å, with a dipole correction. Its k-mesh is 2×2 shifted for structures and 3×3 for energies, which are extrapolated from a Gaussian smearing of 0.2 eV. Each energy had a search for lower electronic states. rev-vdW-DF2's also tested for a magnet, and the other methods have spin only where it found one. Wavenumbers are with the slab held still, so by the reduced mass the stretch of a bond to one of its atoms is too low, by up to about half where that atom is much the lighter. Reactants and products are each at their lowest found, and apart, from runs that aren't among those timed here. Atoms count as bonded within 1.22 times the sum of their covalent radii plus 0.1 Å, and hollows of different stacking aren't told apart.", "search": "The learned potential PET-MAD began 18 scans and 40 guesses with the bonds half made, and refined the lowest, which it also tried at 24 other places. Another learned potential climbed from 32 copies of the lowest tops. DFT tried 3 of the lowest paths, and a lower one may exist. Moves between sites and conformers are taken to be faster than the step. One calculator jumped between all these structures, which is the likely cause of any warning on its trajectory's energy.", "known_errors": ["Against 15 barriers of small molecules on Ru, Rh, Ir and NiAl, derived from measurements (three are those of functionals that match molecular beams, one of them RPBE), the mean absolute error was 0.41 eV (46% of the mean size) in rev-vdW-DF2, 0.50 (55%) in r²SCAN+rVV10, 0.35 (39%) in optB88-vdW and 0.16 (18%) in RPBE. On average rev-vdW-DF2 put the 7 from the gas 0.56 eV (77%) too low, the 5 splittings on the surface 0.29 eV (31%) too low and the 3 recombinations 0.28 eV (22%) too high. In rev-vdW-DF2, 29 differences between them of over 0.2 eV (0.87 on average) were 58% off, and 86% had the right sign. So rev-vdW-DF2 missed our pass mark (0.2 eV and 25%, with differences under 50% off and 85% right in sign). RPBE met it. Trends between faces are barely tested. No measured case had a halogen, a precursor or a large ligand, or was on Mo or a silicide.", "A random 162 steps were searched again on PET-MAD alone, about three times as hard and from another seed. In rev-vdW-DF2 its top was over 0.1 eV lower (about 14% of a typical barrier) in 24, and that much higher in 11. Only 10 of the lower ones were converged saddles that lead to the products, and those were at most 0.5 eV lower.", "As a test of the program alone, VASP made r²SCAN+rVV10 single points on the same structures for 1099 steps of smaller fragments without spin. Its barriers differed from our DFT code's by a mean 0.004 eV (0.6% of their mean size), and by at most 0.03."], "outcome": "The top is a saddle that was converged on DFT's forces, with a negative curvature along its mode. DFT relaxations from its two sides gave the structures before and after it. Those could stop at 0.05 eV/Å, so either may be a shelf and no true minimum.", "top_above_the_reactants_eV": {"rev-vdW-DF2": 0.56, "r²SCAN+rVV10": 0.7, "optB88-vdW": 0.57, "RPBE": 0.69, "range": "0.14 eV, 22% of their mean size (0.14 eV without RPBE)"}, "reaction_energy_eV": {"rev-vdW-DF2": 0.56, "r²SCAN+rVV10": 0.68, "optB88-vdW": 0.54, "RPBE": 0.49, "range": "0.19 eV, 33% of their mean size (0.14 eV without RPBE)", "signs": "agree"}, "rates": {"about": "By transition-state theory, at kT/h over the highest in free energy of the top and the two sides, with no tunnelling, diffusion or count of equivalent paths. Where two fragments meet, a constant is per site, and is to be multiplied by both coverages. The adsorbate's atoms vibrate harmonically on a rigid slab, with imaginary modes and those under 50 cm⁻¹ raised to that, which understates the entropy of what is loosely bound.", "°C": [200, 300, 400], "forward": {"rev-vdW-DF2_zero_point_change_to_the_top_eV": -0.07, "rev-vdW-DF2_prefactor_over_the_top_at_300_°C_per_s": "3.2e+11", "log10_rate_constant_per_s": {"rev-vdW-DF2": [6.3, 7.2, 7.8], "r²SCAN+rVV10": [4.8, 5.9, 6.7], "optB88-vdW": [6.2, 7.1, 7.7], "RPBE": [5.0, 6.1, 6.8], "range": [1.5, 1.3, 1.1], "range_without_RPBE": [1.5, 1.3, 1.1]}}, "backward": {"rev-vdW-DF2_zero_point_change_to_the_top_eV": -0.01, "rev-vdW-DF2_prefactor_over_the_top_at_300_°C_per_s": "6.8e+10", "log10_rate_constant_per_s": {"rev-vdW-DF2": [11.0, 10.9, 10.8], "r²SCAN+rVV10": [10.8, 10.7, 10.6], "optB88-vdW": [10.6, 10.6, 10.5], "RPBE": [8.9, 9.1, 9.3], "range": [2.1, 1.8, 1.5], "range_without_RPBE": [0.4, 0.3, 0.3]}}}, "in_rev-vdW-DF2": {"apart": {"H2O*": "O to 1 Si", "F*": "F to 1 Si", "HF*": "no bond to the slab", "OH*": "O to 1 Si"}, "along_the_path": {"before": {"eV_against_the_top_on_the_structures_mesh": -0.1, "parting_O1–H3_Å": 1.02, "forming_H3–F4_Å": 1.57, "bonded": "O to 1 Si; F to 1 Si"}, "top": {"eV_against_the_top_on_the_structures_mesh": 0.0, "parting_O1–H3_Å": 1.22, "forming_H3–F4_Å": 1.16, "bonded": "O to 1 Si; F to 1 Si"}, "after": {"eV_against_the_top_on_the_structures_mesh": -0.19, "parting_O1–H3_Å": 1.66, "forming_H3–F4_Å": 0.96, "bonded": "O to 1 Si"}}, "at_the_top": {"bonds_to_the_slab_Å": {"O1–Si(s)": [1.81], "F4–Si(s)": [2.02]}, "own_bonds_Å": {"O1–H2": 0.98, "O1–H3": 1.22, "H3–F4": 1.16}, "bader_charge_e": -0.88, "bader_charges_e": {"O1": -1.33, "H2": 0.58, "H3": 0.67, "F4": -0.8}, "work_function_eV": {"clean": 4.63, "with_it": 4.34}, "largest_move_of_a_slab_atom_Å": 0.42, "wavenumbers_cm-1": "250i 106 138 170 388 485 584 836 1024 1224 1487 3633", "structure_Å": "O1 0.00 0.00 1.77; H2 0.68 0.53 2.23; H3 0.24 -1.19 1.84; F4 0.48 -2.31 1.65; Si(s) -0.10 0.38 0.01; Si(s) 0.70 -2.29 -0.36"}}, "doubts": ["Some of these results are doubtful; see the notes after them."], "notes_on_the_results": {"doubts": ["The top moves distant atoms of the slab by up to 0.41 Å, so its energy may include a change of the face itself."]}, "run_times": ["a search for a fragment's poses with the learned potential PET-MAD (87 atoms): 291 s on 16 vCPUs (AMD EPYC).", "a search for a step's saddles with the learned potential PET-MAD (88 atoms): 1,095 s on 16 vCPUs (AMD EPYC).", "rev-vdW-DF2 search for a saddle and its ends in our DFT code, with the learned potential PET-MAD choosing the steps (88 atoms): 639 s on 16 vCPUs (AMD EPYC).", "rev-vdW-DF2 relaxation of a slab in our DFT code (84 atoms): 26 s on 16 vCPUs (AMD EPYC).", "rev-vdW-DF2 single point on a slab in our DFT code, with a search for lower electronic states, 3 runs (84 to 88 atoms): 16 to 309 s each on 16 vCPUs (AMD EPYC).", "r²SCAN+rVV10 single point on a slab in our DFT code, with a search for lower electronic states, 2 runs (84 to 88 atoms): 82 to 156 s each on 16 vCPUs (AMD EPYC).", "optB88-vdW single point on a slab in our DFT code, with a search for lower electronic states, 2 runs (84 to 88 atoms): 29 to 51 s each on 16 vCPUs (AMD EPYC).", "RPBE single point on a slab in our DFT code, with a search for lower electronic states, 2 runs (84 to 88 atoms): 19 to 39 s each on 16 vCPUs (AMD EPYC).", "searches for saddles and their ends with a learned potential, and not DFT (88 atoms): 27 s on one shared H100.", "rev-vdW-DF2 force constants of an adsorbate by finite differences in our DFT code (88 atoms): 358 s on 16 vCPUs (AMD EPYC)."]}